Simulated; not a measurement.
{"formula": "CaYAlO4", "space_group": "I4mm", "property": "elastic stiffness", "method": {"name": "r²SCAN, from the stresses under strains of about 1% with the atoms relaxed, at 0 K", "program": "dft", "known_error": "In our tests of r²SCAN on semiconductors and insulators without moments, the bulk modulus was typically 6% from the measured one (167 crystals), and the shear modulus 4%, mostly too high (57)."}, "notes": ["The constants are the independent ones, in Voigt's notation, with x along a and y in the plane of a and b.", "The first three moduli are a polycrystal's, as Hill's means of Reuss's and Voigt's bounds, and they give the sound speeds and the Debye temperature. The hydrostatic bulk modulus is a single crystal's, in the limit of zero pressure. The minimum conductivity is Cahill's estimate of what vibrations alone would carry in the same solid fully disordered, at high temperature, and isn't the crystal's.", "An elastically stable crystal can still have unstable vibrations.", "The remaining notes are on the crystal's structure and ground state.", "The gap in r²SCAN is typically 20 to 30% too narrow, by our tests."], "values": {"bulk_modulus_GPa": 180, "shear_modulus_GPa": 116, "young_modulus_GPa": 287, "poisson_ratio": 0.23, "elastically_stable": true, "elastic_constants_GPa": {"C11": 320, "C12": 82.5, "C13": 123, "C33": 329, "C44": 125, "C66": 122}, "density_g_per_cm3": 4.67, "hydrostatic_bulk_modulus_GPa": 180, "bulk_modulus_bounds_GPa": [180, 181], "shear_modulus_bounds_GPa": [116, 117], "universal_anisotropy_index": 0.07, "bulk_over_shear_modulus": 1.55, "young_moduli_along_x_y_z_GPa": [269, 269, 253], "linear_compressibilities_along_x_y_z_per_TPa": [2.01, 2.01, 1.53], "longitudinal_sound_speed_km_per_s": 8.47, "transverse_sound_speed_km_per_s": 4.99, "mean_sound_speed_km_per_s": 5.53, "debye_temperature_K": 736, "minimum_lattice_thermal_conductivity_W_per_m_K": 2.1}, "structure": {"cell": {"a": 3.639, "c": 11.803}, "sites": [["Ca", "2a", 0, 0, 0], ["Y", "2a", 0, 0, 0.2847], ["Al", "2a", 0, 0, 0.6378], ["O", "2a", 0, 0, 0.4735], ["O", "2a", 0, 0, 0.8108], ["O", "4b", 0, 0.5, 0.1487]], "relaxed_in": "r²SCAN", "starting_structure": "a calculated one from the Materials Project"}, "ground_state": {"method": "r²SCAN", "program": "dft", "energy_above_hull_meV_per_atom": 16, "magnetic_order": "none"}, "run_times": {"this_property": ["r²SCAN relaxation in a fixed cell for the elastic constants, 4 runs (7 atoms, 243 k-points, 5 steps): 17 to 52 s each on 4 vCPUs, summing to 1.9 min."]}}